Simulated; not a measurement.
{"series": "Cr adatoms on faces of Rh", "what_changes": "the face", "about": "These values are gathered from the members' own records, and the series may have further members that aren't given here. A pair of members is compared in the methods that have both. The methods disagree on it if two put it in opposite orders, each by more than any stated margin, and it's otherwise too close to tell if one is within that margin. Signs are counted likewise. A percentage is null where the mean size is within the margin. Agreement between methods doesn't show that they're right.", "quantities": [{"quantity": "barrier for hopping, in the easiest direction, in eV", "methods_and_checks": ["Plane-wave PAW in the DFT code. Sites and paths were searched on a learned potential that was corrected to each member's first method, and were converged in every semilocal one, while any hybrid's values are single points. A barrier for hopping is the highest saddle on the lowest route that was found from the adatom's lowest site to a copy of it, less that site's energy. On flat faces, mostly of metals, r²SCAN+rVV10's barriers have a median error of 26% against 87 measurements, which misses our mark of 20%."], "members": [{"member": "Rh(100)", "note": "Its own record lists a doubt.", "PBEsol": 0.765, "RPBE": 0.616}, {"member": "Rh(110)", "note": "Its own record lists a doubt.", "PBEsol": 0.194, "r²SCAN+rVV10": 0.258, "RPBE": 0.212}, {"member": "Rh(111)", "note": "Its own record lists a doubt.", "PBEsol": 0.178, "r²SCAN+rVV10": 0.105, "RPBE": 0.115}]}, {"quantity": "barrier for exchange with a surface atom, in eV", "methods_and_checks": ["Plane-wave PAW in the DFT code. Sites and paths were searched on a learned potential that was corrected to each member's first method, and were converged in every semilocal one, while any hybrid's values are single points. In an exchange the adatom takes a surface atom's place, and that atom becomes the adatom. On flat faces, mostly of metals, r²SCAN+rVV10's barriers have a median error of 26% against 87 measurements, which misses our mark of 20%."], "members": [{"member": "Rh(100)", "note": "Its own record lists a doubt.", "r²SCAN+rVV10": 1.339, "PBEsol": 0.766, "RPBE": 0.763}, {"member": "Rh(110)", "note": "Its own record lists a doubt.", "PBEsol": 0.529, "r²SCAN+rVV10": 0.574, "RPBE": 0.51}], "agreement": {"margin": 0.02, "all methods": {"on_each_member's_sign": {"agree": 2, "disagree": 0}, "on_each_pair's_order": {"agree": 1, "disagree": 0}}, "PBEsol against r²SCAN+rVV10": {"on_each_member's_sign": {"agree": 2, "disagree": 0}, "on_each_pair's_order": {"agree": 1, "disagree": 0}, "mean_difference": -0.309, "mean_absolute_difference_as_percent_of_the_mean_size": 32.3, "mean_absolute_difference_in_changes_between_members_as_percent_of_their_mean_size": 69.0}, "RPBE against r²SCAN+rVV10": {"on_each_member's_sign": {"agree": 2, "disagree": 0}, "on_each_pair's_order": {"agree": 1, "disagree": 0}, "mean_difference": -0.32, "mean_absolute_difference_as_percent_of_the_mean_size": 33.5, "mean_absolute_difference_in_changes_between_members_as_percent_of_their_mean_size": 66.9}}}, {"quantity": "adsorption energy, in eV", "methods_and_checks": ["Plane-wave PAW in the DFT code. Sites and paths were searched on a learned potential that was corrected to each member's first method, and were converged in every semilocal one, while any hybrid's values are single points. An adsorption energy is from the clean slab and the free atom, and is negative where the atom binds. Against 26 measured adsorption energies of metal atoms, nearly all on metals, r²SCAN+rVV10's median error is 26% (0.53 eV; always guessing the measured median gives 15%), and it binds too strongly in 21. That misses our mark of 10%."], "members": [{"member": "Rh(100)", "note": "Its own record lists a doubt.", "r²SCAN+rVV10": -3.682, "PBEsol": -4.146, "RPBE": -3.173}, {"member": "Rh(110)", "note": "Its own record lists a doubt.", "PBEsol": -4.229, "r²SCAN+rVV10": -3.782, "RPBE": -3.268}, {"member": "Rh(111)", "note": "Its own record lists a doubt.", "PBEsol": -3.593, "r²SCAN+rVV10": -3.236, "RPBE": -2.73}], "agreement": {"margin": 0.02, "all methods": {"on_each_member's_sign": {"agree": 3, "disagree": 0}, "on_each_pair's_order": {"agree": 3, "disagree": 0}}, "PBEsol against r²SCAN+rVV10": {"on_each_member's_sign": {"agree": 3, "disagree": 0}, "on_each_pair's_order": {"agree": 3, "disagree": 0}, "mean_difference": -0.423, "mean_absolute_difference_as_percent_of_the_mean_size": 11.9, "mean_absolute_difference_in_changes_between_members_as_percent_of_their_mean_size": 19.6}, "RPBE against r²SCAN+rVV10": {"on_each_member's_sign": {"agree": 3, "disagree": 0}, "on_each_pair's_order": {"agree": 3, "disagree": 0}, "mean_difference": 0.51, "mean_absolute_difference_as_percent_of_the_mean_size": 14.3, "mean_absolute_difference_in_changes_between_members_as_percent_of_their_mean_size": 1.5}}}]}